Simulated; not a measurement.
{"formula": "Ti4FeIr", "space_group": "P4/mmm", "property": "orbital make-up of the electronic states", "method": {"name": "r²SCAN, with Löwdin's projections of the states", "program": "our DFT code", "known_error": "In our tests on 61 crystals, our DFT code and VASP agreed within 0.05 eV on a centre and 1 point on a share nine times in ten, but another choice of orbitals often changes a share by 10 to 60% of itself, and typically moves a centre by 0.1 eV, or by 0.3 for an early metal's d and 0.7 for a metal's p."}, "notes": ["Our DFT code projects the states on free atoms' orbitals, made orthogonal by Löwdin's method, and our own script averages over energy, so counts and shares are approximate.", "A shell's centre is the mean energy of the middle 80% of its filled states, over all its element's atoms, and its marks are the means around their 10% and 90% points. Its count includes its share of the bonds, so a formally empty shell has one too.", "Energies are from the Fermi level, and states are counted down to −12 eV, or −17 for Ti 3d. A shell may have gaps between its marks, so its centre is a mean and needn't be a level. Weight in a distant band can pull a mark far out, and the centre too.", "Densities of states are of both spins, and are converged to about 5%, except beside narrow peaks and in dips. Those at the Fermi level are averaged over about 0.1 eV, so beside a steep edge they take in its tail.", "The rest of the states lies in shells that aren't named, such as most elements' outer s, or in no orbital, as between the atoms. Most metals' empty p shells aren't projected on, so their neighbours' counts and shares take in part of that weight.", "These states are calculated without spin–orbit coupling, which would split Ir 5d.", "The remaining notes are on the crystal's structure and ground state.", "r²SCAN puts the magnetic metals Cr, Fe and Co too low in energy beside many of their compounds, so one that has been made can seem unstable, most of all where that element is among its competing phases."], "caution": "The crystal's structure or ground state is in some doubt; see the notes after the results.", "values": {"filled_shells": {"Ti 3d": {"electrons_per_atom": 2.9, "centre_eV": -1.53, "lower_mark_eV": -3.9, "upper_mark_eV": -0.3}, "Fe 3d": {"electrons_per_atom": 7.0, "centre_eV": -1.72, "lower_mark_eV": -2.8, "upper_mark_eV": -0.6}, "Ir 5d": {"electrons_per_atom": 8.0, "centre_eV": -3.69, "lower_mark_eV": -5.0, "upper_mark_eV": -2.0}}, "states_at_the_fermi_level_per_eV_per_atom": 0.7, "mean_states_per_eV_per_atom_in_ranges_from_the_fermi_level": {"−1.5 to 0 eV": 1.22, "−0.3 to 0 eV": 0.95, "0 to 0.3 eV": 0.58, "0 to 1.5 eV": 0.86}, "shares_at_the_fermi_level_percent": {"Ti 3d": 64, "Fe 3d": 13, "Ir 5d": 5, "the rest": 18}, "states_at_the_fermi_level_per_eV_per_atom_of_its_element": {"Ti 3d": 0.68, "Fe 3d": 0.54, "Ir 5d": 0.22}}, "structure": {"cell": {"a": 3.026, "c": 9.652}, "sites": [["Ti", "2g", 0, 0, 0.3347], ["Ti", "2h", 0.5, 0.5, 0.1493], ["Fe", "1a", 0, 0, 0], ["Ir", "1d", 0.5, 0.5, 0.5]], "relaxed_in": "r²SCAN", "starting_structure": "a calculated one from the Alexandria database"}, "ground_state": {"method": "r²SCAN", "program": "our DFT code", "energy_above_hull_meV_per_atom": 63, "magnetic_order": "ferromagnetic", "kind_of_order_is_decided_in_this_method": false}, "notes_on_the_results": {"notes": ["Within 1.5 eV of the Fermi level the density of states, per eV and atom and averaged over about 0.1 eV, is highest (2.20) at −0.50 eV. It stays above half of that from −0.68 to −0.23 eV. Within 1.5 eV of the Fermi level it is lowest (0.45) at +0.55 eV.", "The remaining notes are on the crystal's structure and ground state.", "The magnetic order is undecided, since the lowest states are too close to rank with confidence. DFT often gives a metal weak moments that the real one lacks, so this one's may not be real."]}, "run_times": {"this_property": ["Our DFT code, r²SCAN single point with density of states, 3 runs (6 atoms, 3,388-point k-mesh for the density of states, spin-polarised): from 49 s (1,944 k-points) to 1.9 min (576 k-points) on 16 vCPUs (AMD EPYC), summing to 3.7 min."]}}